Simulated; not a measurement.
{"formula": "PtAu2Zn8", "space_group": "C2/m", "property": "optical response and colour of a metal", "method": {"name": "r²SCAN", "program": "dft", "known_error": "In our tests on 21 metals, its reflectance near 633 nm missed the measured one by 4 percentage points in the median, but by 19 to 28 in copper, TiN and AuAl₂, and in an earlier test by 38 in VN."}, "notes": ["The spectrum is that of independent particles, without local fields or spin–orbit coupling. The free electrons' damping isn't calculated, but taken as 0.1 eV. The transitions between bands are smeared by 0.1 eV, and their lifetimes, which would smooth peaks and dips, are left out.", "A reflectance is a flat surface's at normal incidence, and the colour is that of its mirror reflection in daylight. They and ε are means over polarisations. The film is free-standing and has that mean ε, and the sunlight is AM1.5G. The sphere is far smaller than the wavelength, and a value for a range is a mean over photon energy.", "The lowest plasmon is taken as the first energy at which ε₁ rises through zero with an ε₂ under 2, or under 5 if that zero is sharp. The strongest peak of energy loss can lie far higher. Over 8 eV ε₁ often grazes zero, so the plasmon can be many eV wide, and another zero could have counted. Its energy hasn't been tested against measurement."], "structure": {"cell": {"a": 6.773, "b": 12.38, "c": 4.418, "beta": 110.51}, "sites": [["Pt", "2a", 0, 0, 0], ["Au", "4h", 0, 0.3033, 0.5], ["Zn", "4g", 0, 0.2036, 0], ["Zn", "4i", 0.4006, 0, 0.2028], ["Zn", "8j", 0.2015, 0.104, 0.6398]], "relaxed_in": "r²SCAN", "starting_structure": "a calculated one from the Alexandria database"}, "values": {"unscreened_plasma_energy_of_free_electrons_eV": 6.86, "least_unscreened_plasma_energy_over_polarisations_eV": 6.36, "polarisation_of_plasmon_and_onset": "in the direction in which the crystal conducts best", "lowest_plasmon_eV": 12.4, "interband_onset_eV": null, "reflectance_percent": {"450 nm": 62, "550 nm": 67, "633 nm": 73, "650 nm": 74}, "permittivity_at_633_nm": {"ε1": -15, "ε2": 14}, "interband_ε2": {"0.5 eV": 103, "0.75 eV": 62, "1 eV": 41, "1.25 eV": 29, "1.5 eV": 21, "2 eV": 13, "3 eV": 12, "5 eV": 4.1}, "plasmonic_quality_−ε1/ε2_at_633_nm": 1.0, "colour_CIELAB": {"L*": 86, "a*": 3, "b*": 5, "C*": 6}, "sunlight_absorbed_by_an_opaque_piece_percent": 24, "daylight_through_a_10_nm_film_percent": 26, "width_of_hyperbolic_range_eV": 0.0, "absorption_of_a_small_sphere_in_water_um2_per_um3": {"400 to 700 nm": 16, "700 to 1350 nm": 2.5}, "mean_interband_ε2_from_800_to_2500_nm": 46}, "ground_state": {"method": "r²SCAN", "program": "dft", "energy_above_hull_meV_per_atom": 104, "magnetic_order": "none"}, "notes_on_the_results": {"notes": ["The free electrons' plasma energy is 6.86 eV (7.2 at 6° from c, 7.0 along b and 6.4 nearly perpendicular to the bc plane). The plasmon is given for light polarised in the direction in which the crystal conducts best. With the transitions between bands, the lowest plasmon lies at 12.40 eV, where that polarisation's ε₁ rises through zero and ε₂, with the free electrons' part, is 1.5.", "For light polarised in the direction in which the crystal conducts best, the ε₂ of the transitions between bands is already over 1 at 0.3 eV, the lowest energy that is looked at, so no onset is given. A clear window, in which it stays under 1 just above the plasmon, is looked for only where the plasmon lies under 5 eV.", "At 633 nm, by axis, ε is −19 + 12i along b, −16 + 13i at 33° from c and −8.8 + 18i at 13° from a. Depending on the polarisation, the reflectance runs from 64 to 80%, a contrast of 16 points.", "The absorption of a small sphere of it in water has no strong, clear peak between 0.5 and 5 eV, but rises to 127 μm² per μm³ by 5 eV. The sphere's plasmon needs ε₁ near −3.5 and a small ε₂."]}, "run_times": {"this_property": ["r²SCAN single point with independent-particle optics (11 atoms, 360 k-points, 136 bands, k·p interpolation between the k-points): 1.9 min on 16 vCPUs (Intel Xeon)."]}}